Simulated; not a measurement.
{"material": "amorphous Sn₆₁Al₂₁Mg₁₈ oxide", "family": "amorphous oxide semiconductors", "design": {"base": "Sn", "second": "Al", "second_percent": 21, "third": "Mg", "third_percent": 18, "fourth": null, "fourth_percent": 0}, "nominal_atomic_percent": {"Al": 7.73, "Mg": 6.63, "O": 63.17, "Sn": 22.47}, "method": "One cell of this glass, which learned potentials quenched from the melt and DFT then relaxed. One cell's values scatter about the glass's. Springs kept the hot anions from pairing. So fast a quench leaves more disorder than a real glass has, and the composition may really crystallise or unmix. VASP then calculated the cells in r²SCAN+rVV10 at one k-point, without spin. A cell counts as relaxed if no force is over 0.15 eV/Å. A learned potential proposes how the ions follow a strain or a field, and directions in which it slides are pinned. That can leave one cell's modulus a fifth too high. The moduli are Voigt's averages, an upper bound. Neighbours are counted within 1.32 times the cation's usual distance to its three nearest anions, and their means are over the cations. The mean bond length averages each kind of bond's median. The formation energy is from the elements' crystals and molecules, whose runs had their own cutoff and k-meshes, with no correction. The electrons' responses are plain r²SCAN's. The spectrum is of independent electrons on a finer mesh, with the empty bands raised by HSE06's shift. Tauc's line is fitted where α is 30,000 to 200,000 per cm, and no gap is given where it ends well below the cells' lowest transitions. The index is at 633 nm, from ε∞ in a finite field, with that spectrum's dispersion.", "check_against_measurements": {"summary": "Against measurements on dense films and bulk glasses of oxides and oxynitrides, this method's mean error, and its root-mean-square error in a change, were: density 1% low and 5% (45 cases); Young's modulus 18% low and 21% (29 cases); index 1% high and 3% (34 cases); dielectric constant κ 3% low and 37% (76 cases); Tauc gap 13% low and 23% (31 cases, and 1 with no value). Over amorphous materials of all sorts, they were 1% high and 2% for 50 bond lengths, and 1% high and 13% for 53 coordination numbers. No formation energy or thermal conductivity was compared.", "properties": {"density": {"bar": "met", "least_change_taken_as_resolved": "12%"}, "Young's modulus": {"bar": "missed, with an error in a change of 21% (23% among films), against a bar of 11% and 64% for predicting no change", "least_change_taken_as_resolved": "26%"}, "refractive index": {"bar": "missed, with an error in a change of 4.1% among films, against a bar of 3.5% and 19% for predicting no change", "least_change_taken_as_resolved": "7%"}, "dielectric constant κ": {"bar": "missed, with an error in a change of 37% (45% among films), against a bar of 15% and 90% for predicting no change", "least_change_taken_as_resolved": "57%"}, "mean bond length": {"bar": "missed, with an error in a change of 2.7% among films, against a bar of 2% and 22% for predicting no change", "least_change_taken_as_resolved": "4%"}, "mean coordination number": {"bar": "missed, with an error in a change of 13% (15% among films), against a bar of 10% and 69% for predicting no change", "least_change_taken_as_resolved": "17%"}}}, "atoms_in_the_cell": {"Al": 8, "Mg": 6, "O": 64, "Sn": 23}, "density_g_per_cm3": 5.606, "youngs_modulus_gpa": 134.916, "mean_coordination": 5.459, "mean_bond_length_angstrom": 2.022, "formation_energy_ev_per_atom": -2.155, "static_dielectric_constant": 13.604, "refractive_index": 1.964, "tauc_gap_ev": 2.767, "bulk_modulus_gpa": 106.606, "shear_modulus_gpa": 52.331, "electronic_dielectric_constant": 3.698, "hse06_gap_between_levels_at_gamma_ev": 2.427, "failures": [], "structure_from_the_learned_potential": {"cubic_cell_side_angstrom": 10.676, "positions_angstrom": {"Al": [[1.916, 8.521, 6.786], [8.943, 5.654, 8.977], [5.503, 10.03, 1.204], [0.757, 2.068, 6.708], [10.427, 4.665, 3.797], [8.136, 6.12, 5.005], [3.914, 6.018, 8.453], [1.364, 5.157, 9.688]], "Mg": [[6.072, 0.653, 6.161], [8.166, 5.861, 1.752], [2.66, 6.863, 4.256], [4.898, 1.559, 2.949], [7.581, 10.612, 3.486], [6.249, 5.498, 7.009]], "O": [[3.724, 5.283, 2.011], [1.521, 7.181, 5.81], [10.242, 5.47, 2.158], [9.54, 10.16, 3.044], [10.289, 1.957, 10.362], [3.381, 2.614, 2.301], [8.189, 7.33, 9.056], [3.539, 0.572, 7.324], [4.717, 0.917, 4.739], [3.227, 5.328, 10.1], [0.528, 9.199, 0.802], [10.235, 4.744, 9.762], [3.478, 8.824, 5.522], [10.557, 3.617, 6.393], [0.219, 0.98, 8.132], [8.298, 4.199, 0.788], [5.662, 3.467, 0.094], [5.674, 1.939, 7.651], [9.782, 6.258, 7.547], [9.87, 5.918, 4.994], [9.395, 8.914, 5.535], [7.488, 4.847, 8.413], [1.665, 7.821, 2.761], [6.152, 6.065, 1.832], [8.258, 9.813, 8.322], [1.535, 3.678, 0.176], [5.704, 9.828, 10.103], [7.401, 7.202, 6.316], [9.074, 2.007, 1.942], [8.873, 3.818, 4.024], [0.4, 8.544, 8.017], [0.584, 3.262, 2.874], [10.29, 1.296, 5.484], [0.962, 6.761, 10.431], [2.45, 10.409, 9.564], [1.849, 2.799, 8.008], [7.539, 1.839, 10.009], [7.995, 6.861, 3.447], [6.461, 0.776, 1.956], [9.03, 10.392, 10.581], [7.514, 1.166, 4.979], [1.744, 10.473, 3.649], [4.674, 6.611, 6.937], [6.092, 3.208, 2.832], [3.528, 2.186, 9.861], [6.771, 4.955, 5.191], [8.977, 7.415, 0.814], [3.004, 8.277, 8.219], [1.471, 5.032, 4.472], [4.011, 4.061, 4.742], [1.415, 0.825, 1.111], [4.023, 0.106, 1.792], [5.063, 6.945, 9.571], [7.089, 9.096, 1.511], [1.985, 5.554, 8.023], [5.67, 9.605, 7.188], [4.784, 4.331, 8.082], [2.98, 8.352, 0.341], [6.366, 9.206, 4.373], [4.74, 8.4, 1.916], [2.163, 2.062, 5.463], [8.271, 2.313, 7.519], [4.881, 6.845, 4.191], [1.367, 10.098, 6.179]], "Sn": [[9.027, 0.967, 8.867], [7.198, 2.573, 1.286], [4.299, 9.828, 8.657], [3.791, 2.575, 7.795], [6.587, 3.191, 8.901], [8.741, 2.592, 5.529], [1.493, 8.581, 9.667], [3.044, 0.15, 5.296], [5.398, 8.119, 5.873], [10.256, 3.608, 0.977], [10.152, 0.416, 1.371], [2.379, 3.335, 3.86], [6.338, 7.801, 2.949], [4.332, 6.779, 0.707], [9.053, 8.199, 7.33], [7.854, 8.804, 10.326], [0.155, 7.297, 1.532], [3.646, 3.669, 0.626], [0.625, 5.53, 6.44], [5.403, 4.882, 3.622], [1.551, 1.573, 9.765], [2.396, 9.688, 1.845], [10.638, 10.169, 4.73]]}}, "structure_relaxed_by_dft": {"cubic_cell_side_angstrom": 10.683, "positions_angstrom": {"Al": [[1.897, 8.525, 6.797], [8.954, 5.65, 8.979], [5.505, 10.047, 1.208], [0.748, 2.062, 6.71], [10.436, 4.671, 3.786], [8.143, 6.126, 5.019], [3.912, 6.027, 8.456], [1.369, 5.168, 9.701]], "Mg": [[6.09, 0.66, 6.18], [8.168, 5.868, 1.737], [2.675, 6.917, 4.275], [4.906, 1.563, 2.961], [7.592, 10.622, 3.496], [6.259, 5.509, 7.027]], "O": [[3.737, 5.284, 2.017], [1.508, 7.185, 5.819], [10.244, 5.481, 2.153], [9.544, 10.16, 3.047], [10.299, 1.964, 10.357], [3.389, 2.622, 2.309], [8.207, 7.328, 9.071], [3.536, 0.573, 7.329], [4.728, 0.901, 4.747], [3.237, 5.348, 10.111], [0.53, 9.205, 0.805], [10.249, 4.755, 9.771], [3.477, 8.817, 5.509], [10.557, 3.614, 6.408], [0.21, 0.978, 8.13], [8.309, 4.198, 0.784], [5.666, 3.461, 0.094], [5.669, 1.929, 7.674], [9.789, 6.26, 7.547], [9.873, 5.908, 4.995], [9.409, 8.912, 5.54], [7.496, 4.84, 8.422], [1.672, 7.825, 2.764], [6.156, 6.089, 1.797], [8.257, 9.822, 8.312], [1.547, 3.687, 0.166], [5.705, 9.844, 10.11], [7.407, 7.207, 6.322], [9.081, 1.994, 1.932], [8.894, 3.8, 3.999], [0.39, 8.554, 8.03], [0.598, 3.282, 2.85], [10.288, 1.3, 5.479], [0.964, 6.768, 10.452], [2.444, 10.42, 9.575], [1.844, 2.791, 8.006], [7.543, 1.832, 10.016], [7.98, 6.839, 3.45], [6.466, 0.778, 1.966], [9.046, 10.381, 10.575], [7.514, 1.174, 4.98], [1.745, 10.466, 3.65], [4.68, 6.615, 6.941], [6.1, 3.216, 2.833], [3.532, 2.196, 9.854], [6.794, 4.939, 5.212], [8.98, 7.44, 0.83], [2.995, 8.289, 8.219], [1.47, 5.024, 4.488], [4.023, 4.035, 4.759], [1.415, 0.829, 1.11], [4.028, 0.121, 1.79], [5.068, 6.975, 9.569], [7.079, 9.1, 1.506], [1.989, 5.556, 8.032], [5.661, 9.615, 7.193], [4.783, 4.339, 8.089], [2.989, 8.362, 0.336], [6.381, 9.204, 4.378], [4.728, 8.418, 1.933], [2.158, 2.056, 5.465], [8.263, 2.304, 7.518], [4.895, 6.838, 4.196], [1.369, 10.105, 6.188]], "Sn": [[9.027, 0.969, 8.871], [7.209, 2.573, 1.288], [4.295, 9.841, 8.668], [3.789, 2.581, 7.784], [6.588, 3.186, 8.912], [8.737, 2.609, 5.53], [1.493, 8.587, 9.678], [3.047, 0.141, 5.299], [5.405, 8.128, 5.879], [10.27, 3.609, 0.972], [10.16, 0.406, 1.37], [2.378, 3.332, 3.869], [6.338, 7.804, 2.947], [4.342, 6.79, 0.709], [9.058, 8.205, 7.339], [7.847, 8.806, 10.333], [0.149, 7.31, 1.545], [3.653, 3.675, 0.627], [0.625, 5.523, 6.442], [5.409, 4.879, 3.641], [1.554, 1.581, 9.766], [2.404, 9.701, 1.841], [10.645, 10.177, 4.735]]}}, "run_times": ["melt and quench on the learned potential PET-MAD-S 1.6 (with VASP's single points, to correct its pressure), 6 runs (101 to 103 atoms): 3,691 to 4,917 s each on 16 vCPUs (AMD EPYC).", "r²SCAN+rVV10 relaxation in VASP, 6 runs (101 to 103 atoms): 361 to 2,819 s each on 16 vCPUs (AMD EPYC).", "r²SCAN response to a field in VASP, 4 runs (101 to 103 atoms): 1,392 to 2,432 s each on 16 vCPUs (AMD EPYC, Intel Xeon).", "r²SCAN+rVV10 force constants in VASP, 4 runs (101 to 103 atoms): 781 to 900 s each on 16 vCPUs (AMD EPYC).", "r²SCAN+rVV10 elastic constants in VASP, 6 runs (101 to 103 atoms): 916 to 1,452 s each on 16 vCPUs (AMD EPYC, Intel Xeon).", "HSE06 levels in VASP, 4 runs (101 to 103 atoms): 197 to 339 s each on 16 vCPUs (AMD EPYC, Intel Xeon).", "r²SCAN optical spectrum in VASP, 4 runs (101 to 103 atoms): 1,327 to 2,115 s each on 16 vCPUs (AMD EPYC, Intel Xeon)."]}